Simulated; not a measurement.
{"formula": "Hf2FePdSb2", "space_group": "I-42d", "property": "electric field gradients and quadrupole couplings", "method": {"name": "r²SCAN", "program": "dft", "known_error": "In our tests on 74 crystals, 83 quadrupole couplings of various elements lay typically 10% from the measured ones, and within 25% four times in five, though small ones can be far off."}, "notes": ["The gradients are for atoms at rest. Vzz is the tensor's principal value of largest size. A coupling is the size of eQVzz/h, for the isotope's tabulated quadrupole moment Q (Stone, IAEA, INDC(NDS)-0833, 2021).", "Spin–orbit coupling is left out, which can move the gradients at and beside Hf and Sb. In our tests it moved some heavy elements' by next to nothing, and Bi's in Bi₂Se₃ by over half."], "caution": "Some of these results are doubtful; see the notes after them.", "structure": {"cell": {"a": 6.207, "c": 12.28}, "sites": [["Hf", "8d", 0.2379, 0.25, 0.125], ["Fe", "4a", 0, 0, 0], ["Pd", "4b", 0, 0, 0.5], ["Sb", "8d", 0.7655, 0.25, 0.125]], "relaxed_in": "r²SCAN", "starting_structure": "a calculated one from the Open Quantum Materials Database"}, "values": {"sites": {"Hf": {"Vzz_1e21_V_per_m2": -6.71, "asymmetry": 0.84, "isotope": "177Hf", "quadrupole_coupling_size_MHz": 547, "highest_NQR_line_MHz": 108}, "Fe": {"Vzz_1e21_V_per_m2": 0.4, "asymmetry": 0.0}, "Pd": {"Vzz_1e21_V_per_m2": null}, "Sb": {"Vzz_1e21_V_per_m2": -4.55, "asymmetry": 0.86, "Vzz_axis": "at 34° to its shortest bond (to Fe)", "isotope": "121Sb", "quadrupole_coupling_size_MHz": 59.8, "highest_NQR_line_MHz": 16.2}}}, "ground_state": {"method": "r²SCAN", "program": "dft", "energy_above_hull_meV_per_atom": 0, "magnetic_order": "none"}, "notes_on_the_results": {"notes": ["In 10²¹ V/m², Vzz comes out as −0.34 (asymmetry 0.00) at Pd. That isn't given as a value, since it's what is left of large parts that cancel, on which our codes have disagreed.", "By Löwdin's projections, Sb's p orbital along the axis of Vzz holds 1.24 electrons, and the two across it 1.24 each on average. These counts move charge from anions to cations, so they compare only between sites with like neighbours, and to about 0.03 electron. In our tests an imbalance of under 0.2 electron followed the gradient poorly.", "Where the asymmetry is near 1, Vzz's sign and axis say little.", "The remaining notes are on the crystal's structure and ground state.", "Without spin–orbit coupling, a narrow gap in r²SCAN of a compound of Sb, Te, Hg or Tl can be too wide as well as too narrow."]}, "run_times": {"this_property": ["r²SCAN single point with electric field gradients (12 atoms, 144 k-points): 28 s on 4 vCPUs (AMD EPYC).", "r²SCAN single point (12 atoms, 144 k-points): 44 s on 4 vCPUs (AMD EPYC).", "Together these used 4.8 vCPU-minutes."]}}